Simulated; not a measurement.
{"formula": "Ba2ZnSn3", "space_group": "Fmmm", "property": "orbital make-up of the electronic states", "method": {"name": "r²SCAN, with Löwdin's projections of the states", "program": "our DFT code", "known_error": "In our tests on 61 crystals, our DFT code and VASP agreed within 0.05 eV on a centre and 1 point on a share nine times in ten, but another choice of orbitals often changes a share by 10 to 60% of itself, and typically moves a centre by 0.1 eV, or by 0.3 for an early metal's d and 0.7 for a metal's p."}, "notes": ["Our DFT code projects the states on free atoms' orbitals, made orthogonal by Löwdin's method, and our own script averages over energy, so counts and shares are approximate.", "A shell's centre is the mean energy of the middle 80% of its filled states, over all its element's atoms, and its marks are the means around their 10% and 90% points. Its count includes its share of the bonds, so a formally empty shell has one too.", "In our tests against measurement (in arXiv:1505.05245 and arXiv:2007.11150), r²SCAN put the d states of Zn and Cd 1.6 to 3.2 eV too high.", "Energies are from the Fermi level, and states are counted down to −17 eV. A shell may have gaps between its marks, so its centre is a mean and needn't be a level. Weight in a distant band can pull a mark far out, and the centre too.", "Densities of states are of both spins, and are converged to about 5%, except beside narrow peaks and in dips. Those at the Fermi level are averaged over about 0.1 eV, so beside a steep edge they take in its tail.", "The rest of the states lies in shells that aren't named, such as most elements' outer s, or in no orbital, as between the atoms. Most metals' empty p shells aren't projected on, so their neighbours' counts and shares take in part of that weight.", "The empty d shell of Ba is projected on for the shares, and not for the counts.", "The d shell of Ba is wide enough to take in part of the neighbours' states, so its weight at the Fermi level can be too high.", "These states are calculated without spin–orbit coupling, which would split Ba 5p and Sn 5p."], "values": {"filled_shells": {"Ba 5p": {"electrons_per_atom": 6.0, "centre_eV": -14.09, "lower_mark_eV": -14.2, "upper_mark_eV": -13.9}, "Zn 3d": {"electrons_per_atom": 10.0, "centre_eV": -7.85, "lower_mark_eV": -8.2, "upper_mark_eV": -7.6}, "Sn 5s": {"electrons_per_atom": 1.6, "centre_eV": -7.69, "lower_mark_eV": -9.4, "upper_mark_eV": -3.9}, "Sn 5p": {"electrons_per_atom": 3.5, "centre_eV": -2.43, "lower_mark_eV": -6.5, "upper_mark_eV": -0.8}}, "states_at_the_fermi_level_per_eV_per_atom": 0.45, "mean_states_per_eV_per_atom_in_ranges_from_the_fermi_level": {"−1.5 to 0 eV": 0.41, "−0.3 to 0 eV": 0.38, "0 to 0.3 eV": 0.4, "0 to 1.5 eV": 0.51}, "shares_at_the_fermi_level_percent": {"Ba 5d": 47, "Sn 5p": 39, "Sn 5s": 6, "the rest": 8}, "states_at_the_fermi_level_per_eV_per_atom_of_its_element": {"Ba 5d": 0.63, "Zn 3d": 0.01, "Sn 5s": 0.054, "Sn 5p": 0.35}}, "structure": {"cell": {"a": 9.495, "b": 10.308, "c": 16.458}, "sites": [["Ba", "8f", 0.25, 0.25, 0.25], ["Ba", "8h", 0, 0.2378, 0], ["Zn", "8i", 0, 0, 0.3324], ["Sn", "8i", 0, 0, 0.1732], ["Sn", "16n", 0.2348, 0, 0.4131]], "relaxed_in": "r²SCAN", "starting_structure": "a calculated one from the Alexandria database"}, "ground_state": {"method": "r²SCAN", "program": "our DFT code", "energy_above_hull_meV_per_atom": 27, "magnetic_order": "none"}, "notes_on_the_results": {"notes": ["Within 1.5 eV of the Fermi level the density of states, per eV and atom and averaged over about 0.1 eV, is highest (0.91) at the lower end of that range. Within 1.5 eV of the Fermi level it is lowest (0.26) at −0.45 eV."]}, "run_times": {"this_property": ["Our DFT code, r²SCAN single point with density of states, 2 runs (12 atoms, 6×6×6 k-mesh, 10×10×10 k-mesh for the density of states): 49 to 50 s each on 16 vCPUs (AMD EPYC).", "Of these, the runs added for the analysis of the shells (methods run: r²SCAN) used 13 vCPU-minutes.", "Of these, the runs added for the analysis of the Fermi level (methods run: r²SCAN) used 13 vCPU-minutes.", "A calculation may also rest on runs that weren't added for it."]}}